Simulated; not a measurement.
{"formula": "Ta5GeB2", "space_group": "I4/mcm", "property": "vacancy", "of": {"defect": "B vacancy", "charge": 0}, "method": {"name": "r²SCAN supercell, relaxed in a fixed cell", "program": "dft", "known_error": "In 25 pure metals the vacancy's energy was 0.3 eV from the measured one on average and up to 1.1 eV off; no alloy or metallic compound was checked, and of magnetic compounds only two oxides, whose O vacancies were 0.3 and 0.9 eV too high."}, "notes": ["It is in a supercell of 80 atoms that repeats every 11.5 Å.", "In the compound the chemical potential of B is at most its element's, and wherever it is lower, the vacancy costs less by as much.", "The values leave out spin–orbit coupling."], "structure": {"cell": {"a": 6.248, "c": 11.614}, "sites": [["Ta", "4c", 0, 0, 0], ["Ta", "16l", 0.166, 0.666, 0.1373], ["Ge", "4a", 0, 0, 0.25], ["B", "8h", 0.3803, 0.8803, 0]], "relaxed_in": "r²SCAN", "starting_structure": "a calculated one from the Materials Project"}, "values": {"formation_energy_with_its_atom_put_in_its_element_eV": 3.72, "the_same_with_no_atom_moved_eV": 3.92, "element_as": "α-rhombohedral B (space group R-3m)", "change_of_net_moment_muB": 0.0}, "ground_state": {"method": "r²SCAN", "program": "dft", "energy_above_hull_meV_per_atom": 0, "magnetic_order": "none"}, "notes_on_the_results": {"notes": ["Relaxing moves the nearest atoms: 1 B by 0.10 Å outwards; 8 Ta by between 0.05 Å inwards and 0.13 Å outwards.", "A learned potential (PET-OMat) gave DFT its first guess, and found no other low minimum by pushing the atoms around this vacancy."]}, "run_times": {"this_property": ["The learned potential PET-OMat, relaxations of a supercell with a vacancy (79 atoms, 1 defect position): 39 s on 16 vCPUs (Intel Xeon).", "r²SCAN relaxation in a fixed cell, 2 runs (3×3×3 k-mesh): 1.7 min (79 atoms, 5 steps) and 1.7 min (80 atoms, 4 steps) on 16 vCPUs (AMD EPYC).", "r²SCAN single point, 5 runs: from 17 s (16 atoms, 625 k-points) to 3.4 min (79 atoms, 5×5×5 k-mesh) on 16 vCPUs (AMD EPYC), summing to 9.5 min.", "r²SCAN single point (16 atoms, 135 k-points): 15 s on 4 vCPUs (AMD EPYC).", "Together these used 3.6 vCPU-hours.", "Its runs, timed or not, include those on the perfect crystal, but not any shared ones behind its element's energy."]}}